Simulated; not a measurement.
{"formula": "C2H12Cl2N8O10Sr", "space_group": "P-1", "property": "band gap under pressure", "method": {"name": "r²SCAN+rVV10, from cells of slightly less and more volume with the shape and atoms relaxed, at 0 K", "program": "dft", "known_error": "In our tests of r²SCAN on nine mostly stiff crystals without moments, the gap's dE/d ln V was on average 1.0 eV from the measured one and its dE/dP 7 meV per GPa, though a soft crystal's error per GPa can be many times that."}, "notes": ["Its molecules, chains or layers are only weakly bound to one another, so the modulus, and any slope per GPa, is rough.", "The remaining notes are on the crystal's structure and ground state.", "The gap in r²SCAN+rVV10 is typically 20 to 30% too narrow, by our tests."], "caution": "Some of these results are doubtful; see the notes after them.", "structure": {"cell": {"a": 8.733, "b": 9.646, "c": 10.092, "alpha": 107.52, "beta": 107.6, "gamma": 104.94}, "sites": [["Sr", "2i", 0.2464, 0.4832, 0.5015], ["C", "2i", 0.108, 0.5503, 0.7866], ["C", "2i", 0.3725, 0.1956, 0.3373], ["O", "2i", 0.0584, 0.5259, 0.6488], ["O", "2i", 0.2069, -0.0121, 0.9175], ["O", "2i", 0.2126, 0.1081, 0.746], ["O", "2i", 0.2375, 0.795, 0.1981], ["O", "2i", 0.2638, 0.7046, 0.3929], ["O", "2i", 0.3048, 0.2667, 1.0076], ["O", "2i", 0.3525, 0.5982, 0.1986], ["O", "2i", 0.4323, 0.3413, 0.412], ["O", "2i", 0.4776, 0.1367, 0.93], ["O", "2i", 0.4835, 0.1397, 0.6155], ["N", "2i", 0.0351, 0.6171, 0.8752], ["N", "2i", 0.0871, 0.3247, 0.1885], ["N", "2i", 0.1506, 0.1624, 0.427], ["N", "2i", 0.2154, 0.0999, 0.3197], ["N", "2i", 0.2349, 0.5082, 0.8564], ["N", "2i", 0.3354, 0.4603, 0.7807], ["N", "2i", 0.3831, 0.789, 0.722], ["N", "2i", 0.454, 0.1228, 0.2648], ["H", "2i", 0.0202, 0.0984, 0.3768], ["H", "2i", 0.0283, 0.2058, 0.1505], ["H", "2i", 0.1019, 0.6664, 0.9905], ["H", "2i", 0.1811, 0.3462, 0.1493], ["H", "2i", 0.2019, 0.1412, 0.5206], ["H", "2i", 0.1947, -0.0163, 0.2867], ["H", "2i", 0.2768, 0.5356, 0.9699], ["H", "2i", 0.2961, 0.8305, 0.6721], ["H", "2i", 0.33, 0.3525, 0.7772], ["H", "2i", 0.3898, 0.8117, 0.8295], ["H", "2i", 0.4064, 0.004, 0.2094], ["H", "2i", 0.4613, 0.5376, 0.8426], ["Cl", "2i", 0.3006, 0.1242, 0.9009], ["Cl", "2i", 0.3455, 0.7401, 0.2953]], "relaxed_in": "r²SCAN+rVV10", "starting_structure": "a measured one from the Crystallography Open Database"}, "values": {"gap_slope_with_pressure_meV_per_GPa": 42.0, "gap_slope_with_log_volume_eV": -0.91, "least_direct_gap_slope_with_log_volume_eV": -0.87, "hydrostatic_bulk_modulus_GPa": 21.6}, "ground_state": {"method": "r²SCAN+rVV10", "program": "dft", "energy_above_hull_meV_per_atom": 604, "band_gap_eV": 5.22, "magnetic_order": "none"}, "notes_on_the_results": {"notes": ["With 2% less and more volume (steps of 0.02 in ln V), and the shape and atoms relaxed, the pressure changes by +0.46 and −0.41 GPa, which is a bulk modulus of 21.6 GPa. Each 1% of volume changes a by 0.24%, b by 0.40% and c by 0.45%, and the angles too.", "The r²SCAN+rVV10 gap changes by +19 meV when squeezed and by −17 meV when stretched, so dE/d ln V is −0.91 eV and dE/dP is 42.0 meV per GPa.", "The least direct gap changes by +18 meV when squeezed and by −17 meV when stretched, so its dE/d ln V is −0.87 eV and its dE/dP is 40.4 meV per GPa.", "A slope of under 1 eV in the volume is within the method's error, so even its sign is unsure."]}, "run_times": {"this_property": ["r²SCAN+rVV10 relaxation in a fixed cell, 11 runs (70 atoms, 80 k-points): from 73 s (5 steps) to 5.7 min (9 steps) on 16 vCPUs, summing to 28 min.", "r²SCAN+rVV10 single point with band energies, 3 runs (70 atoms, 18 k-points): from 25 s (bands at 65 k-points) to 88 s (bands at 64 k-points) on 16 vCPUs, summing to 3.2 min.", "Together these used 8.4 vCPU-hours."]}}